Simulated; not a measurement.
{"formula": "Ca4ZnFe3Si8O24", "space_group": "P2", "property": "band gap and magnetic moments under pressure", "method": {"name": "r²SCAN+U (U = 2.5 eV on Fe), from cells of slightly less and more volume with the shape and atoms relaxed, at 0 K", "program": "dft", "known_error": "In our tests of r²SCAN on nine mostly stiff crystals without moments, the gap's dE/d ln V was on average 1.0 eV from the measured one and its dE/dP 7 meV per GPa, though a soft crystal's error per GPa can be many times that, and those tests say nothing of a magnet's slopes."}, "notes": ["The remaining notes are on the crystal's structure and ground state.", "In our tests on oxides, the gap in r²SCAN with a U missed measured ones by 0.5 eV on average, and was about as often too wide as too narrow.", "r²SCAN+U can choose the wrong magnetic order, or give one to a crystal that really has none."], "caution": "Some of these results are doubtful; see the notes after them.", "values": {"gap_slope_with_pressure_meV_per_GPa": 11.4, "gap_slope_with_log_volume_eV": -1.28, "least_direct_gap_slope_with_log_volume_eV": null, "log_moment_slope_with_log_volume": 0.01, "hydrostatic_bulk_modulus_GPa": 112}, "structure": {"cell": {"a": 5.258, "b": 9.012, "c": 9.837, "beta": 104.99}, "sites": [["Ca", "1a", 0, 0, 0], ["Ca", "1b", 0, 0.4975, 0.5], ["Ca", "1c", 0.5, 0.5982, 0], ["Ca", "1d", 0.5, 0.0982, 0.5], ["Zn", "1a", 0, 0.3917, 0], ["Fe", "1b", 0, 0.8892, 0.5], ["Fe", "1c", 0.5, 0.2059, 0], ["Fe", "1d", 0.5, 0.7064, 0.5], ["Si", "2e", 0.0144, 0.7035, 0.2115], ["Si", "2e", 0.0182, 0.2064, 0.7127], ["Si", "2e", 0.4802, 0.3909, 0.2869], ["Si", "2e", 0.4855, 0.8892, 0.7884], ["O", "2e", 0.0729, 0.0522, 0.363], ["O", "2e", 0.0766, 0.5487, 0.8631], ["O", "2e", 0.0952, 0.706, 0.3802], ["O", "2e", 0.0971, 0.2095, 0.8813], ["O", "2e", 0.2425, 0.3185, 0.3505], ["O", "2e", 0.2472, 0.8153, 0.8505], ["O", "2e", 0.253, 0.7774, 0.1495], ["O", "2e", 0.2591, 0.2785, 0.6513], ["O", "2e", 0.3955, 0.3891, 0.1177], ["O", "2e", 0.4048, 0.889, 0.6197], ["O", "2e", 0.4253, 0.0434, 0.1359], ["O", "2e", 0.4268, 0.5447, 0.6375]], "relaxed_in": "r²SCAN+U (U = 2.5 eV on Fe)", "starting_structure": "a calculated one from the Materials Project"}, "ground_state": {"method": "r²SCAN+U", "program": "dft", "energy_above_hull_meV_per_atom": 3, "band_gap_eV": 3.01, "magnetic_order": "ferrimagnetic", "kind_of_order_is_decided_in_this_method": false}, "notes_on_the_results": {"notes": ["With 2% less and more volume (steps of 0.02 in ln V), and the shape and atoms relaxed, in the same magnetic order, the pressure changes by +2.41 and −2.09 GPa, which is a bulk modulus of 112 GPa. Each 1% of volume changes a by 0.37%, b by 0.42% and c by 0.32%, and the angles too.", "The r²SCAN+U gap changes by +28 meV when squeezed and by −23 meV when stretched, so dE/d ln V is −1.28 eV and dE/dP is 11.4 meV per GPa.", "The least direct gap is given no slope, since the cell folds the bands of a smaller one.", "The integral of the spin density's size, which is 0.30 μB per atom, changes by −0.02% when squeezed and by +0.02% when stretched, so d ln m/d ln V is 0.01. The net moment doesn't change.", "Its elastic constants didn't settle whether the structure is mechanically stable, and these results are for it with its symmetry kept.", "The remaining notes are on the crystal's structure and ground state.", "The magnetic order is undecided, since the lowest states are too close to rank with confidence."]}, "run_times": {"this_property": ["r²SCAN+U relaxation in a fixed cell, 7 runs (40 atoms, 84 k-points, spin-polarised): from 2.5 min (2 steps) to 9.9 min (5 steps) on 16 vCPUs, summing to 38 min.", "r²SCAN+U single point with band energies, 3 runs (40 atoms, 84 k-points, bands at 57 k-points, spin-polarised): 72 s to 3.5 min each on 16 vCPUs, summing to 7.3 min.", "Together these used 12 vCPU-hours."]}}